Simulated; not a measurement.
{"formula": "Au5Zn4Bi", "space_group": "P4/mmm", "property": "Mössbauer parameters", "of": {"nucleus": "197Au"}, "method": {"name": "r²SCAN", "program": "dft", "known_error": "Those of linear gold(I) were 11 to 38% too small, and those of square-planar gold(III) up to 1.9 mm/s off, most of all where the measured one is near zero."}, "notes": ["Spin–orbit coupling is left out, which can move the gradients at and beside Au and Bi. In our tests it moved some heavy elements' by next to nothing, and Bi's in Bi₂Se₃ by over half."], "caution": "Some of these results are doubtful; see the notes after them.", "values": {"sites": {"Au1": {"isomer_shift_mm_per_s": null, "quadrupole_splitting_mm_per_s": -0.42, "Vzz_1e21_V_per_m2": -3.93, "asymmetry": 0, "Vzz_axis": "along c (towards a neighbouring Au)"}, "Au2": {"isomer_shift_mm_per_s": null, "quadrupole_splitting_mm_per_s": -0.39, "Vzz_1e21_V_per_m2": -3.7, "asymmetry": 0, "Vzz_axis": "along c (towards a neighbouring Au)"}, "Au3": {"isomer_shift_mm_per_s": null, "quadrupole_splitting_mm_per_s": 0.11, "Vzz_1e21_V_per_m2": 1.03, "asymmetry": 0, "Vzz_axis": "along c (towards a neighbouring Au)"}}}, "structure": {"cell": {"a": 3.213, "c": 16.815}, "sites": [["Au", "1a", 0, 0, 0], ["Au", "2g", 0, 0, 0.1809], ["Au", "2g", 0, 0, 0.3584], ["Zn", "2h", 0.5, 0.5, 0.0911], ["Zn", "2h", 0.5, 0.5, 0.2731], ["Bi", "1d", 0.5, 0.5, 0.5]], "relaxed_in": "r²SCAN", "starting_structure": "a calculated one from the Alexandria database"}, "ground_state": {"method": "r²SCAN", "program": "dft", "energy_above_hull_meV_per_atom": 59, "magnetic_order": "none"}, "notes_on_the_results": {"notes": ["The parameters are for atoms at rest. Velocities are for the γ ray of 77.3 keV. The splitting has the sign of eQVzz, for the ground level's tabulated quadrupole moment Q of +547 mb (Stone, IAEA, INDC(NDS)-0833, 2021). A site's number counts its element's sites in the structure's order.", "At Au1 the isomer shift comes out as +2.00 mm/s.", "At Au2 the isomer shift comes out as +1.87 mm/s.", "At Au2, a coarser mesh of k-points changes the quadrupole splitting by 0.02 mm/s.", "At Au3 the isomer shift comes out as +1.88 mm/s.", "By Löwdin's projections in the DFT code, Au1's d orbitals hold 9.79 electrons, and dxy + dx²−y² − (dxz + dyz)/2 − dz² is 0.00, with z along the axis of Vzz; Au2's d orbitals hold 9.79 electrons, and dxy + dx²−y² − (dxz + dyz)/2 − dz² is 0.00, with z along the axis of Vzz; Au3's d orbitals hold 9.77 electrons, and dxy + dx²−y² − (dxz + dyz)/2 − dz² is +0.01, with z along the axis of Vzz. These counts move charge from anions to cations, so they compare only between sites with like neighbours, and to about 0.03 electron. A positive imbalance makes Vzz more positive, but uneven p orbitals, which aren't counted, often outweigh it.", "The isomer shift is against a source in Pt, from the density at the nucleus by a straight line that is fitted to the measured shifts of 12 sites. It misses those by nearly a fifth of their range, so the shift isn't given as a value."]}, "run_times": {"this_property": ["r²SCAN single point with electric field gradients (10 atoms, 2,352 k-points): 2.7 min on 4 vCPUs (Intel Xeon).", "r²SCAN single point with electric field gradients on a coarser k-mesh as a check (10 atoms, 1,176 k-points): 58 s on 4 vCPUs (Intel Xeon).", "r²SCAN single point (10 atoms, 484 k-points): 30 s on 4 vCPUs (AMD EPYC).", "Together these used 17 vCPU-minutes."]}}